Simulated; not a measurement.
{"formula": "YbIr", "space_group": "Pm-3m", "property": "magnetic ground state among collinear orders", "method": {"name": "r²SCAN", "program": "dft", "known_error": "On compounds of Ce, Yb and the actinides in our tests, it told rightly whether a magnet has a net moment or is an antiferromagnet in 29 of 41, and gave moments to 30 of 43 that have no magnetic order."}, "notes": ["The moments are spins alone, and a site's is that within a sphere whose radius is about 0.4 of its atom's shortest bond.", "The values with spin–orbit coupling rest on a further run, with no atom moved and the spins started along c. All the others leave it out.", "r²SCAN binds trivalent Yb too weakly, by about 0.6 eV for each Yb atom beyond its usual error, and divalent YbCl₂ by 0.4, in our tests against measurement. It also puts Yb's filled 4f levels too high, which narrows the gap of a compound of divalent Yb or closes it.", "r²SCAN can give a metal moments that are too large, or that the real one lacks, and can choose the wrong order."], "caution": "Some of these results are doubtful; see the notes after them.", "structure": {"cell": {"a": 3.357}, "sites": [["Yb", "1a", 0, 0, 0], ["Ir", "1b", 0.5, 0.5, 0.5]], "relaxed_in": "r²SCAN", "starting_structure": "a measured one from the Crystallography Open Database"}, "values": {"magnetic_order": "ferromagnetic", "kind_of_order_is_decided_in_this_method": true, "net_moment_μB_per_formula_unit": 0.66, "magnetisation_T": 0.2, "site_moments_μB": {"Yb": 0.63}, "spin_polarisation_at_fermi_level_percent": -78, "with_spin_orbit": {"sizes_of_spin_moments_μB": {"Yb": 0.43}, "net_spin_moment_μB_per_formula_unit": 0.48}, "without_it_on_the_same_k_points": {"sizes_of_spin_moments_μB": {"Yb": 0.63}, "net_spin_moment_μB_per_formula_unit": 0.66}, "list_of_orders": [{"order": "parallel spins", "energy_meV_per_magnetic_atom": 0}, {"order": "spins opposed in 1/3 of the Yb–Yb pairs at 3.36 Å and 2/3 at 4.75 Å", "energy_meV_per_magnetic_atom": 6.9}, {"order": "spins opposed in 1/3 of the Yb–Yb pairs at 3.36 Å and half at 4.75 Å", "energy_meV_per_magnetic_atom": 27}, {"order": "spins opposed in 2/3 of the Yb–Yb pairs at 3.36 Å and 2/3 at 4.75 Å", "energy_meV_per_magnetic_atom": 100}, {"order": "spins opposed in all of the Yb–Yb pairs at 3.36 Å and none at 4.75 Å", "energy_meV_per_magnetic_atom": 113}]}, "ground_state": {"method": "r²SCAN", "program": "dft", "energy_above_hull_meV_per_atom": 61}, "notes_on_the_results": {"notes": ["By their coarse meshes of k-points, the list's energies can be several meV off.", "The polarisation is averaged over about 0.1 eV, and is negative since it favours the minority spin.", "This is the lowest state found from six collinear starts. The list's distances and energies, per Yb, are from rougher runs with fewer k-points, on the structure relaxed from parallel spins. With the two compared states relaxed and with the full k-points, the best other state lies 6.6 meV per Yb higher. The list leaves out the state without moments, which lies at +153.", "Spin–orbit coupling takes the ground state's density of states at the Fermi level from 1.67 to 4.16 per eV per atom. So large a change may come from a sharp peak, and is then unreliable."]}}